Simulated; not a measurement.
{"formula": "Ag8BiSe6", "space_group": "R-3", "property": "electric field gradients and quadrupole couplings", "method": {"name": "r²SCAN", "program": "dft", "known_error": "In our tests on 74 crystals, 83 quadrupole couplings of various elements lay typically 10% from the measured ones, and within 25% four times in five, though small ones can be far off."}, "notes": ["The gradients are for atoms at rest. Vzz is the tensor's principal value of largest size. A coupling is the size of eQVzz/h, for the isotope's tabulated quadrupole moment Q (Stone, IAEA, INDC(NDS)-0833, 2021, and for Bi arXiv:2503.19488). A site's number counts its element's sites in the structure's order. The gradients are calculated with harder PAW data than usual, which can change the gradients at elements other than Bi by about a tenth.", "Spin–orbit coupling is left out, which can move the gradients at and beside Bi. In our tests it moved some heavy elements' by next to nothing, and Bi's in Bi₂Se₃ by over half."], "caution": "Some of these results are doubtful; see the notes after them.", "structure": {"cell": {"a": 7.416, "c": 22}, "sites": [["Ag", "6c", 0, 0, 0.4142], ["Ag", "18f", 0.038, 0.2603, 0.1422], ["Bi", "3a", 0, 0, 0], ["Se", "18f", 0.011, 0.6961, 0.7384]], "relaxed_in": "r²SCAN", "starting_structure": "a calculated one from the Alexandria database"}, "values": {"sites": {"Ag1": {"Vzz_1e21_V_per_m2": 13.0, "asymmetry": 0.0}, "Ag2": {"Vzz_1e21_V_per_m2": 9.62, "asymmetry": 0.79}, "Bi": {"Vzz_1e21_V_per_m2": 10.7, "asymmetry": 0.0, "Vzz_axis": "along c", "isotope": "209Bi", "quadrupole_coupling_size_MHz": 109, "highest_NQR_line_MHz": 18.2}, "Se": {"Vzz_1e21_V_per_m2": -8.85, "asymmetry": 0.42}}}, "ground_state": {"method": "r²SCAN", "program": "dft", "energy_above_hull_meV_per_atom": 59, "magnetic_order": "none"}, "notes_on_the_results": {"notes": ["By Löwdin's projections, Bi's p orbital along the axis of Vzz holds 0.78 electrons, and the two across it 0.76 each on average. These counts move charge from anions to cations, so they compare only between sites with like neighbours, and to about 0.03 electron. In our tests an imbalance of under 0.2 electron followed the gradient poorly.", "At Ag1, Ag2 and Se, a coarser mesh of k-points may change the gradient by up to a quarter, or by 0.04 × 10²¹ V/m² where it is small.", "The remaining notes are on the crystal's structure and ground state.", "The ground state's Fermi level lies about 0.1 eV below a gap of about 1.5 eV, with 1 hole between them for every 15 atoms."]}, "run_times": {"this_property": ["r²SCAN single point with electric field gradients, 2 runs (15 atoms, 800 eV cutoff): 33 s (320 k-points) and 81 s (648 k-points) on 16 vCPUs (Intel Xeon).", "r²SCAN single point (15 atoms, 320 k-points): 12 s on 16 vCPUs (AMD EPYC).", "Together these used 34 vCPU-minutes."]}}